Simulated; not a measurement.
{"formula": "Mn2VF8", "space_group": "I-42m", "property": "Bader charges", "method": {"name": "r²SCAN+U (U = 1.7 eV on Mn and 1 eV on V), with Bader's analysis of the density", "program": "our DFT code", "known_error": "In our tests on over 100 crystals, our DFT code's and VASP's mean charges of an element differed by 0.01 e in the median, and by about 0.3 e at most, in perchlorates, where our DFT code's match a calculation with all the electrons."}, "notes": ["Sites are numbered by element in the order of the structure's list, and are given only where an element's atoms differ by 0.05 e or more.", "A Bader charge is not an oxidation state: in a salt it's usually smaller, and in an alloy it also counts how the atoms share the space.", "Our own script averages the atoms' charges, and gives any maximum of the density on a bond between two like atoms of a non-metal or metalloid to those atoms.", "The remaining notes are on the crystal's structure and ground state.", "In our tests on five chlorides and bromides, the gap in r²SCAN with a U was up to 1.5 eV too narrow. We have tested no fluoride, whose gap may be several eV too narrow.", "r²SCAN+U can choose the wrong magnetic order, or give one to a crystal that really has none."], "structure": {"cell": {"a": 4.825, "c": 10.587}, "sites": [["Mn", "4e", 0, 0, 0.3263], ["V", "2a", 0, 0, 0], ["F", "8i", 0.1846, 0.1846, 0.1675], ["F", "8i", 0.2412, 0.2412, 0.4421]], "relaxed_in": "r²SCAN+U (U = 1.7 eV on Mn and 1 eV on V)", "starting_structure": "a calculated one from the Open Quantum Materials Database"}, "values": {"mean_charges_e": {"Mn": 1.74, "V": 2.39, "F": -0.73}, "charges_of_unlike_sites_e": {"F1": -0.77, "F2": -0.7}, "mean_basin_volumes_Å3": {"Mn": 9.5, "V": 6.7, "F": 12.2}}, "ground_state": {"method": "r²SCAN+U", "program": "our DFT code", "energy_above_hull_meV_per_atom": 86, "magnetic_order": "ferromagnetic"}, "notes_on_the_results": {"notes": ["The remaining notes are on the crystal's structure and ground state.", "The crystal's relaxation began in space group I-4 with 11 atoms in the primitive cell, and ended within 0.03 Å of the higher symmetry of space group I-42m."]}, "run_times": {"this_property": ["Our DFT code, r²SCAN+U single point with Bader charges (11 atoms, 392 k-points, spin-polarised): 75 s on 4 vCPUs (AMD EPYC)."]}}